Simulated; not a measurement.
{"formula": "Ba4TiSb4", "space_group": "P4_2/nmc", "property": "point defect", "of": {"defect": "Sn on Sb's site"}, "method": {"name": "HSE06 supercell at one k-point, with the atoms held where r²SCAN+rVV10 left them after a search in PBEsol, and corrected for its size", "program": "VASP 6.6.1, with our DFT code for the band gap and the permittivities, and pydefect 0.10.1 for the correction"}, "notes": ["Charges from +3 to −1 were calculated, in a supercell of 54 atoms whose images lie 10.0 Å apart. There, at one mean-value k-point, away from Γ, VASP relaxed 17 defect structures with PBEsol, and then, with r²SCAN+rVV10, the best at each charge that the defect held. A relaxation stops, often at its first step in the second functional, once it is predicted to gain under 4 meV more in the first or 8 meV in the second, and that gain is counted. One that runs out of steps may have up to 50 meV left. The size correction (after Kumagai and Oba) uses a static permittivity of 16.5 to 17.0 by axis.", "Each charge's spin was chosen at a k-point that splits degenerate levels, and in PBEsol unless another came close there, so a higher one may be the true one. Only the nearest neighbours are listed, so longer bonds may be left out.", "The remaining notes are on the crystal's structure and ground state.", "Without spin–orbit coupling, a narrow gap in r²SCAN+rVV10 of a compound of Sb, Te, Hg or Tl can be too wide as well as too narrow.", "With spin–orbit coupling a gap in r²SCAN+rVV10 is usually too narrow, so it needn't be nearer the real one than the gap without."], "caution": "Some of these results are doubtful; see the notes after them.", "structure": {"origin_choice": 2, "cell": {"a": 9.975, "c": 7.267}, "sites": [["Ba", "8g", 0.25, 0.0228, 0.5653], ["Ti", "2a", 0.75, 0.25, 0.75], ["Sb", "8g", 0.25, 0.5249, 0.0484]], "relaxed_in": "r²SCAN+rVV10", "starting_structure": "a calculated one from the Alexandria database"}, "values": {"host_band_gap_eV": 1.09, "stable_charges": [1, 0, -1], "transition_levels": [{"charges": "+1/0", "above_valence_band_eV": 0.21, "below_conduction_band_eV": 0.87}, {"charges": "0/-1", "above_valence_band_eV": 0.72, "below_conduction_band_eV": 0.36}]}, "ground_state": {"method": "r²SCAN+rVV10", "program": "our DFT code", "energy_above_hull_meV_per_atom": 17, "magnetic_order": "none"}, "notes_on_the_results": {"notes": ["VASP then ran HSE06 on six of the defect's structures and on the perfect cell, with the atoms held. Those are the states that were stable in r²SCAN or might become so, and the hybrid hasn't tested any other charge. The valence-band top is the perfect cell's highest level, moved by r²SCAN's step from its k-point to the true top, and the gap of 1.1 eV is HSE06's by our DFT code. These values leave out spin–orbit coupling, which narrows the ground state's gap by 0.15 eV.", "As the Fermi level rises through the gap, the defect's charge goes from +1 to 0, then −1. (+1/0) lies 0.21 eV above the valence-band top and 0.87 eV below the conduction-band bottom. (0/−1) lies 0.72 eV above the valence-band top and 0.36 eV below the conduction-band bottom.", "Counting from the valence-band top, the study from r²SCAN+rVV10's energies, in the same gap, has (+1/0) at 0.17 eV; (0/−1) at 0.65 eV.", "At a charge of −1, it has 1 Ti at 2.67 Å and 6 Ba at 3.54 to 3.71 Å, where Sb had 1 Ti at 2.68 Å and 6 Ba at 3.54 to 3.79 Å. At a charge of 0, with one unpaired electron and 46% of the atoms' spin on one Sn, it has 1 Ti at 2.70 Å and 6 Ba at 3.56 to 3.72 Å, where Sb had 1 Ti at 2.68 Å and 6 Ba at 3.54 to 3.79 Å. At a charge of +1, with two unpaired electrons and 62% of the atoms' spin on one Sn and one Ti, it has 1 Ti at 2.73 Å and 6 Ba at 3.62 to 3.80 Å, where Sb had 1 Ti at 2.68 Å and 6 Ba at 3.54 to 3.79 Å.", "In r²SCAN another spin lay about as low at a charge of +1. The hybrid wasn't run with that spin, so such a charge may be more stable than it seems here.", "The remaining notes are on the crystal's structure and ground state.", "Another structure of this formula, one built by analogy with a form of Ba₄TiAs₄, in space group P-43n, lies 17 meV per atom below the crystal."], "on_the_method": {"known_error": "Only two deep acceptors' levels were checked, which were 0.06 and 0.13 eV deeper than measured."}}, "run_times": {"this_property": ["Our DFT code, r²SCAN single point, 2 runs (18 atoms): 16 s (16 k-points) and 27 s (54 k-points) on 4 vCPUs (AMD EPYC).", "Our DFT code, r²SCAN single point with band energies, 3 runs (18 atoms, 54 k-points): from 12 s (bands at 9 k-points) to 19 s (bands at 38 k-points) on 16 vCPUs (AMD EPYC), summing to 43 s.", "Our DFT code, HSE06 single point with band energies (18 atoms, 36 k-points, bands at 5 k-points): 5.9 min on 32 vCPUs (Intel Xeon).", "Our DFT code, r²SCAN single point with band energies (18 atoms, 36 k-points, bands at 4 k-points): 32 s on 4 vCPUs (Intel Xeon).", "Our DFT code, r²SCAN DFPT Γ-point phonons, permittivity and Born charges with their ground state (18 atoms, 54 k-points, further k-points of its own for the field's response): 1.8 min on 16 vCPUs (AMD EPYC).", "pydefect, finite-size charge corrections, 28 runs: 2 to 4 s each on 4 vCPUs, summing to 67 s.", "Its runs, timed or not, include those on the perfect crystal, and the semilocal search for the defect's structures."]}}